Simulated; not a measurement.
{"formula": "NaIn2PuI6", "space_group": "R3", "property": "refractive index and optical absorption", "method": {"name": "r²SCAN+rVV10 by independent particles, moved to HSE06's gap, without excitons, local fields, phonons or spin–orbit coupling", "program": "dft", "known_error": "We have no test on magnets, and in our tests on 54 other crystals with direct gaps over 1.2 eV, it missed the refractive index measured below the gap by 3% on average."}, "notes": ["Spin–orbit coupling, which is left out, splits a partly filled f shell, and may change the gap and this spectrum markedly.", "The onsets share the error of HSE06's gap. We have no test on such magnets, and in our tests on four magnetic dioxides of actinides HSE06 missed the measured gap by 0.3 eV on average.", "Coordinates of k are in the reciprocal axes of the conventional cell.", "The remaining notes are on the crystal's structure and ground state.", "A partly filled 5f shell has several states in r²SCAN, and a calculation can end in one that is up to 0.1 eV per atom above the lowest, with another gap and another ranking of the magnetic orders.", "r²SCAN puts the filled 5f levels of plutonium too high and the empty ones too low, so the real gap may be much wider than r²SCAN's, as it was by 1.5 to 2 eV in our tests of three dioxides.", "r²SCAN+rVV10 can choose the wrong magnetic order, or give one to a crystal that really has none."], "caution": "Some of these results are doubtful; see the notes after them.", "structure": {"cell": {"a": 8.436, "c": 20.655}, "sites": [["Na", "3a", 0, 0, 0], ["In", "3a", 0, 0, 0.2072], ["In", "3a", 0, 0, 0.7155], ["Pu", "3a", 0, 0, 0.5057], ["I", "9b", 0.0216, 0.6235, 0.2632], ["I", "9b", 0.0628, 0.3288, 0.0935]], "relaxed_in": "r²SCAN+rVV10", "starting_structure": "a calculated one from the Alexandria database"}, "values": {"refractive_index_at_long_wavelengths": 2.08, "electronic_permittivity": 4.34, "refractive_index_at_589_nm": 2.19, "refractive_index_at_589_nm_by_polarisation": {"across c": 2.22, "along c": 2.15}, "birefringence_at_long_wavelengths": 0.052, "birefringence_at_589_nm": 0.078, "abbe_number": null, "onset_of_direct_absorption_at_1_per_μm_eV": 2.38, "onset_above_band_gap_eV": 0.19, "onset_of_direct_absorption_at_10_per_μm_eV": 4.29, "direct_absorption_at_589_nm_per_μm": 0, "efficiency_of_an_ideal_solar_cell_0.5_μm_thick_by_direct_absorption_percent": 10.9}, "ground_state": {"method": "r²SCAN+rVV10", "program": "dft", "energy_above_hull_meV_per_atom": 45, "magnetic_order": "ferromagnetic", "kind_of_order_is_decided_in_this_method": false}, "notes_on_the_results": {"notes": ["Every transition is moved up by 1.27 eV, which makes the least direct gap 2.29 eV, as in HSE06. The band gap in HSE06 is 2.19 eV, and without phonons nothing is absorbed between the two.", "The transition across r²SCAN+rVV10's least direct gap, at the zone-boundary point k = (0.5, 0, 0.5), is forbidden or nearly so: its Kane energy 2|p|²/m is under 0.01 eV. The first transition at that point whose mean Kane energy is 1 eV or more lies 2.53 eV higher.", "Some polarisation reaches 1 per μm at 2.37 eV, and at 2.50 eV all of them do, a spread of 0.13 eV. By axis, it is first reached at 2.38 eV across c and 2.43 eV along c.", "Up to 9 eV, the mean ε₂, smoothed by 0.1 eV, has peaks of 0.34 at 2.5 eV, 0.54 at 3.7 eV and 7.9 at 6.3 eV.", "The mean index rises by 0.0583 from 656 to 486 nm, for an Abbe number of 20.5, which doesn't count, since the crystal absorbs at or near those wavelengths.", "Sunlight (AM1.5G) offers 10.8 mA/cm² above the band gap of 2.19 eV, of which a film 500 nm thick on a mirror, with no reflection at its front, absorbs 6.3 by direct transitions. With only the radiative loss of a perfect absorber with that gap, a film's efficiency would be 10.9%. That is as uncertain as the absorption near the edge.", "The shift exceeds the gap that it corrects, so the strength of the absorption near the edge is uncertain. Where that absorption is strong, the index is uncertain too, even at long wavelengths. In a magnet one shift for all transitions is crude, and those within an ion's own shell, which colour many such crystals, are missing. Its magnetic order, with its orbitals, has less symmetry than the given structure, and so adds to any difference between polarisations. Domains, or warmth, would average that part out. With Pu, spin–orbit coupling could lower the edge by anything from almost nothing to about 1.2 eV, and no value from this spectrum is corrected for that. If p, d or f levels of Pu and I form a band edge, spin–orbit coupling mixes them, which can brighten a weak or forbidden transition, though not one that parity forbids, and can shrink the spread between polarisations. r²SCAN+rVV10 misplaces the f levels of Pu, so the transitions from or to them are unreliable.", "The order of its spins splits polarisations that the given structure makes alike, so the spread of the onsets is unsure, and the birefringence may owe something to that order.", "The remaining notes are on the crystal's structure and ground state.", "The ground state's moments on plutonium are the spins alone, without the orbital moments that spin–orbit coupling brings. The real moments on plutonium, and their order, may be quite different, or they may vanish.", "The magnetic order is undecided, since the lowest states are too close to rank with confidence.", "A distortion to a lower symmetry strains the crystal by up to 0.3% and shifts atoms by up to 0.01 Å, which is averaged out in the structure that is given."]}, "run_times": {"this_property": ["HSE06 single point with band energies, 2 runs (10 atoms, 3×3×3 k-mesh, bands at 7 k-points, spin-polarised): 8.9 to 11 min each on 32 vCPUs (Intel Xeon).", "PBEsol+U single point, 3 runs (10 atoms, 8 k-points, spin-polarised): 39 s to 3.8 min each on 4 vCPUs (Intel Xeon), summing to 6.7 min.", "PBEsol+U search for the lowest filling of the orbitals (10 atoms, 8 k-points, spin-polarised, light settings): 7.0 min on 4 vCPUs (Intel Xeon).", "r²SCAN+rVV10 single point with independent-particle optics, with its SCF unconverged (10 atoms, 5×5×5 k-mesh, 83 empty bands, spin-polarised): 13 min on 16 vCPUs (Intel Xeon).", "r²SCAN+rVV10 single point with independent-particle optics (10 atoms, 5×5×5 k-mesh, 83 empty bands, k·p interpolation between the k-points, spin-polarised): 12 min on 32 vCPUs (AMD EPYC).", "r²SCAN+rVV10 single point with independent-particle optics (10 atoms, 5×5×5 k-mesh, 1 k-point for the optics, 31 empty bands, spin-polarised): 17 min on 16 vCPUs (Intel Xeon).", "Together these used 26 vCPU-hours."]}}